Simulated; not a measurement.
{"formula": "Cs2Ni3S4", "space_group": "Fmmm", "property": "elastic stiffness", "method": {"name": "r²SCAN, from the stresses under strains of about 1% with the atoms relaxed, at 0 K", "program": "dft", "known_error": "In our tests of r²SCAN on semiconductors and insulators without moments, the bulk modulus was typically 6% from the measured one (167 crystals), and the shear modulus 4%, mostly too high (57)."}, "notes": ["The constants are the independent ones, in Voigt's notation, with x along a and y in the plane of a and b.", "The first three moduli are a polycrystal's, as Hill's means of Reuss's and Voigt's bounds, and they give the sound speeds and the Debye temperature. The hydrostatic bulk modulus is a single crystal's, in the limit of zero pressure. The minimum conductivity is Cahill's estimate of what vibrations alone would carry in the same solid fully disordered, at high temperature, and isn't the crystal's.", "An elastically stable crystal can still have unstable vibrations.", "The remaining notes are on the crystal's structure and ground state.", "The gap in r²SCAN is typically 20 to 30% too narrow, by our tests."], "caution": "Some of these results are doubtful; see the notes after them.", "structure": {"cell": {"a": 5.916, "b": 10.046, "c": 14.872}, "sites": [["Cs", "8i", 0, 0, 0.337], ["Ni", "4a", 0, 0, 0], ["Ni", "8e", 0.25, 0.25, 0], ["S", "16m", 0, 0.1676, 0.0953]], "relaxed_in": "r²SCAN", "starting_structure": "a calculated one from the Materials Project"}, "values": {"bulk_modulus_GPa": 25.3, "shear_modulus_GPa": 9.2, "young_modulus_GPa": 24.5, "poisson_ratio": 0.34, "elastically_stable": true, "elastic_constants_GPa": {"C11": 77.5, "C12": 31.9, "C13": 13.1, "C22": 76.7, "C23": 10.3, "C33": 20.4, "C44": 0.8, "C55": 14.5, "C66": 19.1}, "density_g_per_cm3": 4.28, "hydrostatic_bulk_modulus_GPa": 18.9, "bulk_modulus_bounds_GPa": [18.9, 31.7], "shear_modulus_bounds_GPa": [3.5, 14.8], "universal_anisotropy_index": 17, "bulk_over_shear_modulus": 2.76, "young_moduli_along_x_y_z_GPa": [60.1, 62.2, 17.8], "linear_compressibilities_along_x_y_z_per_TPa": [3.04, 5.85, 44.1], "longitudinal_sound_speed_km_per_s": 2.96, "transverse_sound_speed_km_per_s": 1.46, "mean_sound_speed_km_per_s": 1.64, "debye_temperature_K": 168, "minimum_lattice_thermal_conductivity_W_per_m_K": 0.39}, "ground_state": {"method": "r²SCAN", "program": "dft", "energy_above_hull_meV_per_atom": 0, "magnetic_order": "none"}, "notes_on_the_results": {"notes": ["The crystal is so anisotropic that its polycrystal's moduli are only a rough guide.", "Its softest strain costs so little that a small error could make it unstable, so the shear modulus, and all that follows from that, is rough."]}, "run_times": {"this_property": ["r²SCAN relaxation in a fixed cell for the elastic constants, 6 runs (9 atoms, 84 k-points): from 7 s to 11 s (both of those: 3 steps) on 16 vCPUs (AMD EPYC), summing to 52 s.", "r²SCAN relaxation in a fixed cell for the elastic constants (9 atoms, 84 k-points, 2 steps): 12 s on 4 vCPUs (AMD EPYC).", "Together these used 15 vCPU-minutes."]}}